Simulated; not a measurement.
{"formula": "Pd5AuAs", "space_group": "P4/mmm", "property": "plasma frequency and Fermi velocity", "method": {"name": "r²SCAN", "program": "The DFT code and BoltzTraP2 26.3.1", "known_error": "In our tests on 28 metals, its plasma frequencies missed the measured ones by 13% in the median and were mostly too high, most of all in the magnets Fe and FeSn, at 1.7 and 2.6 times the measured."}, "notes": ["BoltzTraP2 interpolated the bands from 1092 irreducible k-points. The sums over the Fermi surface are at 300 K, without spin–orbit coupling. The plasma frequency is Drude's, unscreened. All electrons are taken to have one mean free path λ, which isn't calculated. Correlations that make electrons heavier are left out."], "caution": "The crystal's structure or ground state is in some doubt; see the notes after the results.", "values": {"plasma_frequency_eV": 4.03, "rms_fermi_velocity_1e5_m_per_s": 4.86, "resistivity_times_mean_free_path_1e-16_ohm_m2": 16.0, "lowest_plasma_frequency_eV": 3.81, "highest_plasma_frequency_eV": 4.13, "resistivity_times_mean_free_path_along_best_axis_1e-16_ohm_m2": 15.7, "resistivity_times_mean_free_path_along_worst_axis_1e-16_ohm_m2": 16.7}, "structure": {"cell": {"a": 3.993, "c": 7.03}, "sites": [["Pd", "1a", 0, 0, 0], ["Pd", "4i", 0, 0.5, 0.2906], ["Au", "1c", 0.5, 0.5, 0], ["As", "1d", 0.5, 0.5, 0.5]], "relaxed_in": "r²SCAN", "starting_structure": "a calculated one from the Alexandria database"}, "ground_state": {"method": "r²SCAN", "program": "dft", "energy_above_hull_meV_per_atom": 15, "magnetic_order": "none"}, "notes_on_the_results": {"notes": ["The plasma frequency is 4.13 eV in the ab plane and 3.81 along c, with a root mean square of 4.03. On their own k-mesh, these sums have 0.42 states per eV and atom at the Fermi level.", "The resistivity times λ is 15.7 × 10⁻¹⁶ Ω m² in the ab plane and 16.7 along c, with a harmonic mean of 16.0.", "The remaining notes are on the crystal's structure and ground state.", "The crystal lies 15 meV per atom above another structure of this formula, one built by analogy with a form of Pd₅CuAs, in space group P4/mmm too but with its atoms arranged differently."]}, "run_times": {"this_property": ["r²SCAN single point with band energies, 2 runs (7 atoms, 384 k-points): 21 s (bands at 75 k-points) and 24 s (bands at 192 k-points) on 4 vCPUs (Intel Xeon).", "r²SCAN single point with band energies, 5 runs (7 atoms, 384 k-points): from 5 s (bands at 440 k-points) to 18 s (bands at 320 k-points) on 16 vCPUs, summing to 63 s.", "BoltzTraP2, band interpolation and Boltzmann transport, 4 runs (7 atoms, 6 bands): from 7 s (192 irreducible k-points) to 17 s (1,092 irreducible k-points) on 4 vCPUs (AMD EPYC), summing to 42 s.", "Together these used 23 vCPU-minutes."]}}